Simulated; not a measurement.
{"formula": "Ba3LaAu2Ga6", "space_group": "P6/mmm", "property": "orbital make-up of the electronic states", "method": {"name": "r²SCAN, with Löwdin's projections of the states", "program": "our DFT code", "known_error": "In our tests on 61 crystals, our DFT code and VASP agreed within 0.05 eV on a centre and 1 point on a share nine times in ten, but another choice of orbitals often changes a share by 10 to 60% of itself, and typically moves a centre by 0.1 eV, or by 0.3 for an early metal's d and 0.7 for a metal's p."}, "notes": ["Our DFT code projects the states on free atoms' orbitals, made orthogonal by Löwdin's method, and our own script averages over energy, so counts and shares are approximate.", "A shell's centre is the mean energy of the middle 80% of its filled states, over all its element's atoms, and its marks are the means around their 10% and 90% points. Its count includes its share of the bonds, so a formally empty shell has one too.", "Energies are from the Fermi level, and states are counted down to −12 eV, or −17 for Ba 5p, La 5d, Ga 4s and Ga 4p. A shell may have gaps between its marks, so its centre is a mean and needn't be a level. Weight in a distant band can pull a mark far out, and the centre too.", "Densities of states are of both spins, and are converged to about 5%, except beside narrow peaks and in dips. Those at the Fermi level are averaged over about 0.1 eV, so beside a steep edge they take in its tail.", "The rest of the states lies in shells that aren't named, such as most elements' outer s, or in no orbital, as between the atoms. Most metals' empty p shells aren't projected on, so their neighbours' counts and shares take in part of that weight.", "The empty d shell of Ba is projected on for the shares, and not for the counts.", "The d shells of Ba and La are wide enough to take in part of the neighbours' states, so their weight in the filled states and at the Fermi level can be too high.", "The f shell of La is empty in the free atom, so its count is mixed in from other states, and its weight in the filled states and at the Fermi level depends much on the projection.", "These states are calculated without spin–orbit coupling, which would split Au 5d and Ba 5p."], "structure": {"cell": {"a": 8.954, "c": 4.747}, "sites": [["Ba", "3f", 0.5, 0, 0], ["La", "1a", 0, 0, 0], ["Au", "2d", "1/3", "2/3", 0.5], ["Ga", "6m", 0.1599, 0.3198, 0.5]], "relaxed_in": "r²SCAN", "starting_structure": "a calculated one, made by putting other elements into a structure from the Materials Project or the Crystallography Open Database and relaxing it with the learned potential PET-OMat"}, "values": {"filled_shells": {"Ba 5p": {"electrons_per_atom": 6.0, "centre_eV": -13.62, "lower_mark_eV": -13.8, "upper_mark_eV": -13.1}, "La 5d": {"electrons_per_atom": 1.9, "centre_eV": -1.6, "lower_mark_eV": -6.6, "upper_mark_eV": -0.2}, "La 4f": {"electrons_per_atom": 0.1, "centre_eV": -1.28, "lower_mark_eV": -4.7, "upper_mark_eV": -0.1}, "Au 5d": {"electrons_per_atom": 9.7, "centre_eV": -4.57, "lower_mark_eV": -5.2, "upper_mark_eV": -4.0}, "Ga 4s": {"electrons_per_atom": 1.2, "centre_eV": -6.15, "lower_mark_eV": -8.2, "upper_mark_eV": -2.0}, "Ga 4p": {"electrons_per_atom": 2.5, "centre_eV": -2.07, "lower_mark_eV": -6.7, "upper_mark_eV": -0.3}}, "states_at_the_fermi_level_per_eV_per_atom": 0.71, "mean_states_per_eV_per_atom_in_ranges_from_the_fermi_level": {"−1.5 to 0 eV": 0.67, "−0.3 to 0 eV": 0.71, "0 to 0.3 eV": 0.57, "0 to 1.5 eV": 0.51}, "shares_at_the_fermi_level_percent": {"Ga 4p": 54, "Ba 5d": 19, "La 5d": 14, "Ga 4s": 3, "Au 5d": 2, "La 4f": 1, "the rest": 7}, "states_at_the_fermi_level_per_eV_per_atom_of_its_element": {"Ba 5d": 0.54, "La 5d": 1.23, "La 4f": 0.11, "Au 5d": 0.09, "Ga 4s": 0.036, "Ga 4p": 0.77}}, "ground_state": {"method": "r²SCAN", "program": "our DFT code", "energy_above_hull_meV_per_atom": 60, "magnetic_order": "none"}, "notes_on_the_results": {"notes": ["Within 1.5 eV of the Fermi level the density of states, per eV and atom and averaged over about 0.1 eV, is highest (1.05) at −0.55 eV. It stays above half of that from −0.93 to +0.68 eV. Within 1.5 eV of the Fermi level it is lowest (0.30) at +1.40 eV."]}, "run_times": {"this_property": ["Our DFT code, r²SCAN single point with density of states, 2 runs (12 atoms, 200 k-points, 1,134-point k-mesh for the density of states): 26 to 31 s each on 16 vCPUs (AMD EPYC).", "Of these, the runs added for the analysis of the shells (methods run: r²SCAN) used 6.9 vCPU-minutes.", "Of these, the runs added for the analysis of the Fermi level (methods run: r²SCAN) used 8.3 vCPU-minutes.", "A calculation may also rest on runs that weren't added for it."]}}